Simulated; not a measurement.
{"material": "amorphous Ta₂Zr₂O₉ on Ge₇Sn", "family": "amorphous insulators on silicon, germanium and other cubic channels", "design": {"channel": "Ge7Sn", "host": "Ta", "guest": "Zr", "share": 0.5, "nitrogen": 0}, "what": "one cell of amorphous Ta₂Zr₂O₉", "formula": "Ta16Zr16O72", "method": "Quenched from the melt with the learned potential PET-MAD, which also gave the vibrations, and relaxed with its cell in r²SCAN (our DFT code). The gap with vibrations is from one snapshot, so its difference from the gap at rest is noisy. A gap is at Γ. It passes over one filled level for every 20 anions, and up to as many empty ones that are spread over fewer than ten atoms. The optical permittivity is from r²SCAN in VASP.", "check_against_measurements": {"summary": "This method failed its check, against internal photoemission from one group on 12 channels and photoemission from seven groups on silicon. Between channels, a change in the insulator's conduction edge over the channel's valence edge was 0.68 eV off (root mean square), where 0.5 was allowed and predicting no change gives 0.70. A change of insulator was 0.69 eV off for electrons, against 0.64, and 0.87 for holes, against 0.92. Without silica, both were about twice as far off as predicting no change. Against internal photoemission, the conduction edges of insulators other than silica lay 0.5 eV too low on silicon, on average, and 0.5 eV too high on germanium. Barriers for holes were 0.7 eV too high on average, and Al₂O₃'s and HfO₂'s on silicon 0.9 to 2.3 eV too high. Nine of the alloy channels weren't compared, SiGe among them. The channel's gap, which the barrier for electrons subtracts, is unchecked, as are the density, the permittivity and the bonds.", "properties": {}}, "caveats": ["By our own rule, a cell is partly crystallised if its cations' strongest Bragg peak is over half a perfect crystal's. Glassy ones have 0.15 to 0.4 of it, and some lie between.", "The hybrid's gaps of these glasses can miss those of real films by about 2 eV either way. Silica's is 9.9 eV against a measured 8.9 (Afanas'ev and Stesmans, 2000)."], "quench_ps": 13.8, "partly_crystallised": false, "density_g_cm3": 6.492, "optical_permittivity_zz": 4.305, "gap_ev": {"r2scan": 4.07, "hse06": 5.152, "dielectric_dependent_pbe0": 5.756, "dielectric_dependent_pbe0_with_vibrations": 5.363}, "cations": {"Ta": {"anions_around": 5.875, "median_bond_angstrom": 1.976}, "Zr": {"anions_around": 6.688, "median_bond_angstrom": 2.16}}, "largest_force_left_ev_angstrom": 0.027, "structure_from_learned_potential": {"lattice_angstrom": [[11.232, 0.0, 0.0], [0.0, 11.232, 0.0], [0.0, 0.0, 11.232]], "sites_fractional": [["O", 0.2687, 0.8762, 0.5114], ["Ta", 0.957, 0.961, 0.9737], ["Zr", 0.7288, 0.7649, 0.0787], ["O", 0.5184, 0.974, 0.8744], ["Ta", 0.4968, 0.6243, 0.9505], ["O", 0.072, 0.2986, 0.4611], ["O", 0.8136, 0.8448, 0.4888], ["Ta", 0.4691, 0.0148, 0.0217], ["O", 0.3967, 0.6641, 0.5557], ["O", 0.6629, 0.1876, 0.7752], ["Zr", 0.5392, 0.0073, 0.4649], ["O", 0.7857, 0.4499, 0.7165], ["O", 0.0732, 0.8352, 0.9877], ["O", 0.9121, 0.834, 0.8387], ["O", 0.3043, 0.9865, 0.0518], ["Zr", 0.2524, 0.833, 0.9147], ["O", 0.3292, 0.1671, 0.735], ["O", 0.5227, 0.6728, 0.3459], ["Zr", 0.3001, 0.991, 0.6713], ["O", 0.4955, 0.008, 0.6549], ["O", 0.9414, 0.3159, 0.9361], ["Ta", 0.3812, 0.7658, 0.4283], ["O", 0.4166, 0.7739, 0.9717], ["O", 0.0527, 0.512, 0.0836], ["O", 0.2747, 0.7077, 0.3109], ["O", 0.5526, 0.1613, 0.3271], ["O", 0.0979, 0.535, 0.3647], ["O", 0.9003, 0.2282, 0.668], ["O", 0.4432, 0.9085, 0.3573], ["O", 0.4958, 0.4621, 0.0824], ["Zr", 0.5571, 0.8368, 0.7448], ["Zr", 0.2774, 0.3284, 0.8148], ["Zr", 0.501, 0.2009, 0.6871], ["O", 0.5024, 0.4006, 0.316], ["O", 0.1968, 0.9683, 0.8113], ["O", 0.323, 0.4398, 0.6948], ["O", 0.9185, 0.9926, 0.6327], ["Zr", 0.3293, 0.6133, 0.7214], ["O", 0.0632, 0.7672, 0.4296], ["Ta", 0.433, 0.2825, 0.4155], ["O", 0.943, 0.5636, 0.8294], ["O", 0.6519, 0.7513, 0.9101], ["O", 0.6794, 0.9688, 0.3447], ["O", 0.9753, 0.4739, 0.5919], ["O", 0.0083, 0.6986, 0.2009], ["Zr", 0.6732, 0.7148, 0.4499], ["Ta", 0.7967, 0.4734, 0.5436], ["O", 0.2996, 0.226, 0.2758], ["O", 0.1875, 0.6061, 0.6024], ["Zr", 0.2058, 0.1253, 0.146], ["Ta", 0.0753, 0.3533, 0.0259], ["O", 0.3647, 0.5385, 0.9015], ["Zr", 0.045, 0.6516, 0.9542], ["Zr", 0.9715, 0.3917, 0.7691], ["O", 0.5642, 0.8275, 0.5416], ["Ta", 0.1715, 0.6169, 0.2093], ["O", 0.6013, 0.982, 0.1237], ["O", 0.7859, 0.3395, 0.4683], ["Zr", 0.763, 0.6041, 0.8354], ["O", 0.1804, 0.0066, 0.2774], ["O", 0.9822, 0.0894, 0.4446], ["O", 0.3023, 0.3728, 0.4563], ["O", 0.7187, 0.9393, 0.7314], ["O", 0.6407, 0.5002, 0.9164], ["Zr", 0.5688, 0.3356, 0.9849], ["Ta", 0.8244, 0.0166, 0.4293], ["O", 0.181, 0.6882, 0.832], ["O", 0.0519, 0.0663, 0.0581], ["Ta", 0.8682, 0.8326, 0.6793], ["O", 0.9429, 0.9193, 0.3169], ["O", 0.7102, 0.5164, 0.2454], ["Zr", 0.1802, 0.3594, 0.3273], ["Ta", 0.5577, 0.5377, 0.2348], ["O", 0.2536, 0.4745, 0.204], ["Ta", 0.0458, 0.1919, 0.5774], ["Ta", 0.0542, 0.6089, 0.5201], ["Ta", 0.7914, 0.0959, 0.7256], ["O", 0.3651, 0.8293, 0.745], ["O", 0.0855, 0.2761, 0.1822], ["O", 0.5259, 0.3139, 0.5545], ["O", 0.5721, 0.6703, 0.1098], ["Ta", 0.6684, 0.1173, 0.2168], ["O", 0.6524, 0.5566, 0.5158], ["O", 0.7375, 0.715, 0.6869], ["Zr", 0.1147, 0.9512, 0.4213], ["O", 0.4694, 0.3105, 0.839], ["O", 0.8808, 0.072, 0.8652], ["O", 0.9811, 0.7229, 0.6333], ["O", 0.1277, 0.4366, 0.8748], ["Ta", 0.9176, 0.7538, 0.3258], ["O", 0.5109, 0.6554, 0.7744], ["O", 0.4062, 0.1291, 0.5016], ["O", 0.4647, 0.1755, 0.0327], ["O", 0.117, 0.2801, 0.7094], ["O", 0.2149, 0.2572, 0.9908], ["O", 0.8335, 0.9158, 0.0715], ["O", 0.8148, 0.1291, 0.29], ["O", 0.676, 0.2371, 0.0997], ["O", 0.8676, 0.6209, 0.4404], ["O", 0.7171, 0.0854, 0.5435], ["O", 0.2088, 0.6843, 0.0638], ["O", 0.8464, 0.6605, 0.0039], ["O", 0.7561, 0.7515, 0.269], ["O", 0.1619, 0.0673, 0.5686]]}, "structure_after_r2scan": {"lattice_angstrom": [[11.745, -0.128, 0.314], [-0.128, 10.843, 0.259], [0.314, 0.259, 11.076]], "sites_fractional": [["O", 0.2608, 0.8628, 0.4965], ["Ta", 0.9543, 0.9825, 0.9627], ["Zr", 0.7183, 0.7838, 0.0764], ["O", 0.5222, 0.0241, 0.8707], ["Ta", 0.5032, 0.628, 0.9552], ["O", 0.0564, 0.3018, 0.4585], ["O", 0.816, 0.8478, 0.4882], ["Ta", 0.4636, 0.9797, 0.0232], ["O", 0.4065, 0.6689, 0.5675], ["O", 0.664, 0.2064, 0.7741], ["Zr", 0.5539, 0.0284, 0.4822], ["O", 0.7906, 0.4506, 0.7374], ["O", 0.0566, 0.8493, 0.9922], ["O", 0.9325, 0.8697, 0.8168], ["O", 0.2971, 0.9765, 0.0371], ["Zr", 0.2332, 0.8426, 0.9151], ["O", 0.3242, 0.1608, 0.7138], ["O", 0.522, 0.6567, 0.3516], ["Zr", 0.2878, 0.988, 0.6503], ["O", 0.4819, 0.0092, 0.6588], ["O", 0.927, 0.3112, 0.9463], ["Ta", 0.3749, 0.7577, 0.4311], ["O", 0.4394, 0.8095, 0.9708], ["O", 0.0535, 0.4799, 0.0767], ["O", 0.3027, 0.71, 0.2913], ["O", 0.5583, 0.147, 0.3179], ["O", 0.1169, 0.5277, 0.3843], ["O", 0.8947, 0.2433, 0.6607], ["O", 0.4866, 0.8791, 0.3929], ["O", 0.4815, 0.454, 0.0974], ["Zr", 0.5534, 0.8531, 0.756], ["Zr", 0.2553, 0.3048, 0.8003], ["Zr", 0.4996, 0.1847, 0.7255], ["O", 0.496, 0.3898, 0.3415], ["O", 0.1809, 0.9717, 0.7988], ["O", 0.3288, 0.4466, 0.7183], ["O", 0.9095, 0.022, 0.6084], ["Zr", 0.3231, 0.625, 0.7389], ["O", 0.0909, 0.7511, 0.3694], ["Ta", 0.4111, 0.2543, 0.4183], ["O", 0.9444, 0.5555, 0.8567], ["O", 0.6567, 0.7524, 0.9058], ["O", 0.686, 0.9545, 0.3497], ["O", 0.9788, 0.5012, 0.6128], ["O", 0.0003, 0.6709, 0.185], ["Zr", 0.6472, 0.76, 0.4293], ["Ta", 0.8045, 0.5066, 0.5628], ["O", 0.3181, 0.2349, 0.2738], ["O", 0.1947, 0.6196, 0.6085], ["Zr", 0.2542, 0.1387, 0.1368], ["Ta", 0.0662, 0.317, 0.0243], ["O", 0.36, 0.5737, 0.926], ["Zr", 0.0327, 0.647, 0.9818], ["Zr", 0.9645, 0.3827, 0.7768], ["O", 0.5965, 0.846, 0.5788], ["Ta", 0.1748, 0.6343, 0.2279], ["O", 0.5976, 0.9512, 0.1196], ["O", 0.7849, 0.3746, 0.4856], ["Zr", 0.7731, 0.5947, 0.8571], ["O", 0.1953, 0.008, 0.2639], ["O", 0.9896, 0.0904, 0.4146], ["O", 0.2879, 0.3381, 0.4761], ["O", 0.726, 0.9401, 0.7345], ["O", 0.6223, 0.497, 0.9204], ["Zr", 0.5444, 0.3233, 0.9993], ["Ta", 0.8349, 0.022, 0.4208], ["O", 0.1682, 0.6843, 0.8479], ["O", 0.0371, 0.112, 0.0209], ["Ta", 0.8811, 0.842, 0.6671], ["O", 0.948, 0.9117, 0.308], ["O", 0.6982, 0.4944, 0.226], ["Zr", 0.1814, 0.3542, 0.331], ["Ta", 0.5542, 0.5251, 0.2411], ["O", 0.2476, 0.4863, 0.2087], ["Ta", 0.0312, 0.1786, 0.5731], ["Ta", 0.0701, 0.6241, 0.5225], ["Ta", 0.7822, 0.1099, 0.7185], ["O", 0.3505, 0.8338, 0.7544], ["O", 0.1156, 0.2594, 0.1889], ["O", 0.5211, 0.234, 0.5505], ["O", 0.5679, 0.6731, 0.1121], ["Ta", 0.6686, 0.0951, 0.2076], ["O", 0.682, 0.6052, 0.5165], ["O", 0.796, 0.694, 0.7004], ["Zr", 0.1115, 0.9446, 0.4028], ["O", 0.4461, 0.2923, 0.8635], ["O", 0.869, 0.0883, 0.8532], ["O", 0.0156, 0.7842, 0.5875], ["O", 0.1166, 0.403, 0.8661], ["Ta", 0.9165, 0.7404, 0.3097], ["O", 0.5074, 0.6695, 0.7782], ["O", 0.3819, 0.0805, 0.4699], ["O", 0.4369, 0.1459, 0.078], ["O", 0.1057, 0.2578, 0.7006], ["O", 0.2252, 0.2514, 0.9839], ["O", 0.827, 0.9393, 0.0675], ["O", 0.8073, 0.13, 0.2752], ["O", 0.6605, 0.215, 0.0805], ["O", 0.9033, 0.6207, 0.4398], ["O", 0.7227, 0.0934, 0.5326], ["O", 0.1976, 0.7048, 0.0731], ["O", 0.8411, 0.6794, 0.0106], ["O", 0.7637, 0.7441, 0.2603], ["O", 0.1472, 0.0533, 0.556]]}, "run_times": ["r²SCAN and HSE06 on the channel's crystal in our DFT code (8 atoms): 55 s on 16 vCPUs (Intel Xeon).", "melt, quench and vibrations of the glass with PET-MAD, 6 runs (104 atoms): 978 to 2,252 s each on 4 vCPUs (AMD EPYC, Intel Xeon).", "r²SCAN relaxation of the glass in our DFT code, 6 runs (104 atoms): 138 to 628 s each on 16 vCPUs (AMD EPYC, Intel Xeon).", "levels of the glass in our DFT code, once with HSE06 and twice with dielectric-dependent PBE0, 6 runs (104 atoms): 210 to 450 s each on 16 vCPUs (AMD EPYC).", "melt and quench of the insulator on the channel with PET-MAD, 10 runs (234 atoms): 643 to 1,625 s each on 16 vCPUs (AMD EPYC, Intel Xeon).", "r²SCAN relaxation of the stack in our DFT code, 10 runs (234 atoms): 294 to 571 s each on 16 vCPUs (AMD EPYC, Intel Xeon)."]}